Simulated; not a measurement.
{"formula": "Ra2ZnPuO6", "space_group": "Immm", "property": "altermagnetism and spin splitting", "method": {"name": "r²SCAN+U (U = 1 eV on Pu)", "program": "dft", "known_error": "Its classing of a given order agreed with a second analysis for all 137 antiferromagnets in our tests, so it is as sure as the calculated order and structure."}, "notes": ["In the calculated order, spins are opposed in all of the Pu–Pu pairs at 5.97 Å and in none at 6.04 Å. The real crystal's pattern can be another.", "The values leave out spin–orbit coupling.", "The remaining notes are on the crystal's structure and ground state.", "Nearly all the compounds of Ra from which the hull is built are copies of like elements' compounds, so a missing competing phase is likelier than usual.", "The moments on plutonium are the spins alone, without the orbital moment, which opposes the spin and is usually as large or larger. The real moments on plutonium, and their order, may be quite different, or they may vanish.", "An order of f orbitals can distort a crystal far more here than it really does.", "With spin–orbit coupling a gap in r²SCAN+U is usually too narrow, so it needn't be nearer the real one than the gap without.", "r²SCAN+U can choose the wrong magnetic order, or give one to a crystal that really has none."], "structure": {"cell": {"a": 6.044, "b": 6.085, "c": 8.319}, "sites": [["Ra", "4i", 0, 0, 0.2491], ["Zn", "2b", 0, 0.5, 0.5], ["Pu", "2d", 0.5, 0, 0.5], ["O", "4j", 0.5, 0, 0.2386], ["O", "8n", 0.2357, 0.2627, 0]], "relaxed_in": "r²SCAN+U (U = 1 eV on Pu)", "starting_structure": "a guess, made by putting other elements into another crystal's structure, with its cell estimated from like compounds, by learned potentials and a fit to DFT's volumes"}, "values": {"is_altermagnet": false, "largest_spin_moment_within_a_sphere_μB": 2.13}, "ground_state": {"method": "r²SCAN+U", "program": "dft", "energy_above_hull_meV_per_atom": 0, "magnetic_order": "antiferromagnetic"}, "notes_on_the_results": {"notes": ["It isn't an altermagnet, since a translation takes one spin's atoms to the other's, which makes the two spins' bands the same at every k-point. None of the orders that were searched is one.", "The remaining notes are on the crystal's structure and ground state.", "The crystal's structure is within 0.1 Å of space group I4/mmm.", "The crystal's relaxation began in space group Fm-3m with 10 atoms in the primitive cell, and didn't keep that symmetry."]}}